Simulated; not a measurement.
{"formula": "Ca8NiIn2", "space_group": "C2/m", "property": "a calculation that gave no result", "of": {"calculation": "a calculation of field gradients", "settings": {"element": "In", "spin_orbit": false}}, "method": {"name": "a calculation of field gradients, for the crystal as relaxed in r²SCAN", "program": "dft"}, "notes": ["The remaining notes are on the crystal's structure and ground state.", "r²SCAN can give a metal moments that are too large, or that the real one lacks, and can choose the wrong order."], "structure": {"cell": {"a": 18.549, "b": 5.478, "c": 7.246, "beta": 109.76}, "sites": [["Ca", "4i", 0.0954, 0, 0.4171], ["Ca", "4i", 0.1499, 0, 0.9487], ["Ca", "4i", 0.2941, 0, 0.715], ["Ca", "4i", 0.4801, 0, 0.2101], ["Ni", "2a", 0, 0, 0], ["In", "4i", 0.3216, 0, 0.2985]], "relaxed_in": "r²SCAN", "starting_structure": "a calculated one from the Alexandria database"}, "ground_state": {"method": "r²SCAN", "program": "dft", "energy_above_hull_meV_per_atom": 61, "magnetic_order": "antiferromagnetic"}, "notes_on_the_results": {"notes": ["The electrons settled in another state when they were calculated again."]}, "run_times": {"this_calculation": ["r²SCAN single point with electric field gradients, 3 runs (22 atoms, spin-polarised): from 8.4 min to 18 min (both of those: 140 k-points) on 16 vCPUs (Intel Xeon), summing to 40 min."]}}